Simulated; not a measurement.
{"formula": "Mg5Ni6Al", "space_group": "Immm", "property": "electric field gradients and quadrupole couplings", "method": {"name": "r²SCAN", "program": "our DFT code", "known_error": "In our tests on 74 crystals, none a known magnet or with a U, 83 quadrupole couplings lay typically 10% from the measured ones, but small ones can be far off, and in four salts with nearly degenerate d orbitals Fe's Mössbauer splittings were mostly 1.6 to 3 times too large."}, "notes": ["The gradients are for atoms at rest. Vzz is the tensor's principal value of largest size. A coupling is the size of eQVzz/h, for the isotope's tabulated quadrupole moment Q (Stone, IAEA, INDC(NDS)-0833, 2021). A site's number counts its element's sites in the structure's order.", "The gradients are those of the magnetic state, whose order, uneven filling of the orbitals or slight distortion can give a site a gradient or an asymmetry that the structure's symmetry forbids. Where it makes a site's atoms differ, the largest is given. An NQR line leaves out the hyperfine field of that order, which would split it."], "caution": "Some of these results are doubtful; see the notes after them.", "structure": {"cell": {"a": 4.225, "b": 5.991, "c": 12.666}, "sites": [["Mg", "2a", 0, 0, 0], ["Mg", "4i", 0, 0, 0.3278], ["Mg", "4j", 0.5, 0, 0.1647], ["Ni", "4h", 0, 0.2298, 0.5], ["Ni", "8l", 0, 0.2609, 0.1602], ["Al", "2d", 0.5, 0, 0.5]], "relaxed_in": "r²SCAN", "starting_structure": "a calculated one from the Alexandria database"}, "values": {"sites": {"Mg1": {"Vzz_1e21_V_per_m2": -0.27, "asymmetry": 0.7, "isotope": "25Mg", "quadrupole_coupling_size_MHz": 1.31, "highest_NQR_line_MHz": 0.363}, "Mg2": {"Vzz_1e21_V_per_m2": -0.14, "asymmetry": 1.0, "isotope": "25Mg", "quadrupole_coupling_size_MHz": 0.67, "highest_NQR_line_MHz": 0.177}, "Mg3": {"Vzz_1e21_V_per_m2": 0.05, "asymmetry": 0.65, "isotope": "25Mg", "quadrupole_coupling_size_MHz": 0.258, "highest_NQR_line_MHz": 0.072}, "Ni1": {"Vzz_1e21_V_per_m2": null}, "Ni2": {"Vzz_1e21_V_per_m2": 0.33, "asymmetry": 0.76, "isotope": "61Ni", "quadrupole_coupling_size_MHz": 1.3, "highest_NQR_line_MHz": 0.711}, "Al": {"Vzz_1e21_V_per_m2": -0.2, "asymmetry": 0.25, "Vzz_axis": "along c", "isotope": "27Al", "quadrupole_coupling_size_MHz": 0.714, "highest_NQR_line_MHz": 0.211}}}, "ground_state": {"method": "r²SCAN", "program": "our DFT code", "energy_above_hull_meV_per_atom": 48, "magnetic_order": "ferromagnetic"}, "notes_on_the_results": {"notes": ["In 10²¹ V/m², Vzz comes out as +0.17 (asymmetry 0.20) at Ni1. That isn't given as a value, since it changes much with the k-points.", "At Al, a coarser mesh of k-points changes the gradient by 6%.", "By Löwdin's projections, Al's p orbital along the axis of Vzz holds 1.04 electrons, and the two across it 1.02 each on average. These counts move charge from anions to cations, so they compare only between sites with like neighbours, and to about 0.03 electron. In our tests an imbalance of under 0.2 electron followed the gradient poorly.", "The gradient at Ni2 is less sure than the known error says. In our repeats of gradients over 0.3 × 10²¹ V/m² that passed our other checks, our DFT code's and VASP's sizes differed by over a quarter at 17 of 48 sites of Ni and 12 of 44 of Ir, against 4% of all others.", "At Mg1, Mg2, Mg3 and Ni2, a coarser mesh of k-points may change the gradient by up to a quarter, or by 0.04 × 10²¹ V/m² where it is small.", "Where the asymmetry is near 1, Vzz's sign and axis say little.", "The remaining notes are on the crystal's structure and ground state.", "DFT often gives a metal weak moments that the real one lacks, so this one's may not be real."]}, "run_times": {"this_property": ["Our DFT code, r²SCAN single point with electric field gradients, 2 runs (12 atoms, spin-polarised): 30 s (540 k-points) and 51 s (1,125 k-points) on 16 vCPUs (AMD EPYC).", "Our DFT code, r²SCAN single point (12 atoms, 540 k-points, spin-polarised): 43 s on 16 vCPUs (AMD EPYC).", "Together these used 33 vCPU-minutes."]}}